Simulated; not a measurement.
{"material": "amorphous SiO₂/largely crystalline HfO₂ with an oxide layer of 75% Be and 25% Li", "family": "dipole layers between amorphous silica and largely crystalline hafnia", "design": {"dopant": "Li", "codopant": "Be", "share": 75}, "added_cations_1e14_per_cm2": {"Be": 5.44, "Li": 1.81}, "method": "Learned potentials made this structure. NEP89 quenched the two films, and PET-MAD relaxed them, and then, with every mass set to 25 u, melted the middle of the stack at 5000 K, held it at 3200 K for 4.5 ps, cooled it to 1400 K in 9 ps and then to 100 K, and relaxed it. r²SCAN at 500 eV (PAW, Γ point, dipole correction) then relaxed it for up to 12 steps, towards 0.12 eV/Å. Atoms tagged 0 stayed where the potentials put them, and those tagged 2 moved as one body. The undoped stacks' and crystalline oxides' values were calculated beforehand in the DFT code, with the same PAW files. A threshold shift is the vacuum step of a blank, which is the same stack with a layer of HfO₂, less this stack's.", "check_against_measurements": "This method missed its check: for six elements, differences between mean shifts were 0.32 V off, where 0.25 was allowed and predicting no change gives 0.44. That supports a large change's direction, and not its size. The other quantities are unchecked. No measured shift was compared for Be. No measured shift was compared for Li.", "limits": "There is no silicon channel, gate metal or fixed charge, and the layer was put at the interface by hand. The potentials have no explicit long-range electrostatics. PET-MAD's energies favour large dipoles more than r²SCAN's do, so it probably exaggerates differences between layers. The slab's free faces can set its gap. The melt's height is fixed by an assumed volume for each oxide, which the added thickness mostly repeats.", "note": "This is one small glass. Its step scatters from glass to glass by 0.6 to 1.2 V, depending on the layer, so only the mean of many is a prediction. A state's shares are as the DFT code divides it among the atoms, and another division would give other shares.", "zero_of_the_shifts": "The blank only adds HfO₂ to HfO₂, which should shift nothing, yet its vacuum step lies 0.26 ± 0.05 V from that of the stack with no layer, for an unknown cause. So the zero of these shifts is unsure by about that much, and those from the blank were mostly more negative than the measured ones. This layer's mean shift is negative from the blank and positive from the stack with no layer, so the calculation doesn't show which way it moves a threshold.", "threshold_shift_of_all_cells_V": {"mean": -0.21, "standard_error": 0.079, "cells": 128, "mean_from_the_stack_with_no_layer": 0.055}, "r2SCAN": {"vacuum_step_hafnia_less_silica_eV": -1.64, "slab_gap_eV": 3.552, "highest_filled_state_shares": {"Si": 0.03, "O": 0.94, "Hf": 0.0, "Li": 0.0, "Be": 0.03}, "lowest_empty_state_shares": {"Si": 0.0, "O": 0.38, "Hf": 0.62, "Li": 0.0, "Be": 0.0}, "threshold_shift_V": -0.213, "largest_force_left_eV_per_angstrom": 0.078, "dopants": {"Be": {"effective_coordination_number": 3.06, "oxygen_bond_angstrom": 1.557, "share_of_its_oxygens_on_Si": 0.41, "share_of_its_oxygens_on_Hf": 0.65}, "Li": {"effective_coordination_number": 2.45, "oxygen_bond_angstrom": 1.989, "share_of_its_oxygens_on_Si": 0.83, "share_of_its_oxygens_on_Hf": 0.5}}, "Si_O_Si_bridges": 39, "oxygens_on_one_Si": 18, "O_O_bonds": 0}, "structure_from_the_learned_potentials": {"cell_angstrom": [10.5, 10.5, 28.0], "elements": "Si Si Si O O O O O Si O O O O O O O O O Si O Si O O O Si O O O O O Si O Si O O Si Si O Si Si Si O O O Si O O O Si O O Si O Si Si O O O O O O O O Si O O O Si Si O Si Si Hf O O Hf Hf O Hf O O O O O O Hf O Hf O Hf Hf O O Hf Hf O O O O Hf O O Hf O O O O Hf Hf Hf O Hf O O O O O Hf O O O O O Hf O Hf Hf O Hf O O O Hf O Hf O O O O O Hf O O O O Li O O Be Li O Be O Be O Be Be O Be", "tags": "101000110010010110110100101010110101100011110110011011010001100101011000122122212221121222221212122211121121112211112121112121221111222221211121111111111111111", "positions_angstrom": [[5.151, 8.341, 11.592], [5.356, 6.507, 6.046], [5.454, 1.757, 9.359], [4.18, 5.397, 5.885], [1.628, 4.806, 5.813], [1.114, 8.47, 7.98], [4.796, 2.861, 10.291], [3.198, 3.218, 12.327], [8.049, 5.33, 6.258], [6.78, 2.412, 8.71], [9.632, 3.806, 14.005], [6.089, 2.103, 6.194], [2.906, 4.525, 8.109], [1.649, 3.892, 14.262], [0.042, 10.028, 6.181], [8.627, 1.866, 15.662], [5.538, 4.42, 12.298], [6.75, 5.894, 5.452], [2.846, 5.6, 9.296], [6.347, 9.354, 12.084], [1.043, 8.726, 6.388], [5.406, 7.956, 10.019], [2.514, 9.02, 5.828], [9.442, 9.755, 8.514], [0.656, 1.735, 9.685], [4.476, 9.098, 7.732], [1.574, 0.216, 12.437], [7.927, 3.803, 6.766], [4.979, 0.998, 12.697], [8.487, 1.21, 6.963], [0.366, 4.668, 10.429], [1.983, 0.919, 10.008], [0.017, 8.71, 9.138], [8.099, 4.997, 16.889], [3.513, 2.834, 6.172], [0.404, 4.652, 13.595], [8.631, 0.449, 14.899], [0.571, 7.324, 5.727], [4.574, 1.642, 6.545], [4.758, 7.742, 8.566], [3.054, 3.204, 13.937], [0.944, 3.334, 9.795], [5.856, 0.49, 10.245], [7.528, 1.435, 12.08], [0.358, 5.767, 6.166], [0.399, 4.714, 12.009], [0.808, 9.047, 10.503], [5.62, 6.753, 7.628], [9.351, 6.058, 8.692], [1.404, 5.88, 10.008], [9.342, 4.943, 9.877], [4.083, 9.208, 6.151], [3.754, 5.181, 10.554], [1.07, 6.471, 15.631], [9.804, 0.37, 7.385], [9.585, 7.434, 9.465], [4.896, 7.964, 5.426], [0.142, 5.61, 7.787], [4.504, 1.344, 8.15], [9.505, 0.462, 13.456], [3.669, 9.052, 11.737], [0.369, 1.413, 8.09], [4.37, 0.25, 5.727], [4.337, 3.917, 11.386], [9.456, 5.36, 5.431], [1.53, 10.189, 16.751], [3.315, 7.041, 8.732], [0.465, 9.331, 15.85], [6.244, 0.47, 11.829], [8.207, 6.273, 7.578], [3.06, 4.377, 6.486], [7.349, 2.369, 7.174], [6.894, 6.729, 16.995], [9.976, 5.057, 22.517], [6.479, 7.864, 22.573], [8.626, 9.882, 18.451], [1.229, 9.015, 22.142], [9.978, 10.307, 22.518], [8.227, 3.765, 22.146], [6.472, 7.432, 15.077], [1.228, 7.546, 20.751], [1.226, 5.021, 20.559], [2.976, 5.058, 22.513], [2.815, 0.826, 18.812], [4.148, 9.217, 14.548], [2.978, 1.182, 21.043], [9.487, 10.016, 16.012], [8.23, 9.014, 22.146], [6.475, 2.615, 22.574], [6.477, 1.178, 21.048], [1.227, 3.766, 22.141], [8.225, 2.294, 20.76], [2.983, 1.71, 14.637], [2.978, 6.432, 21.043], [7.796, 4.219, 18.769], [4.736, 10.271, 20.56], [10.388, 8.848, 18.597], [2.979, 7.868, 22.568], [4.733, 5.022, 20.561], [4.728, 3.765, 22.143], [9.675, 3.516, 18.62], [6.29, 3.087, 15.753], [1.761, 9.574, 18.719], [8.228, 7.544, 20.757], [8.342, 7.976, 17.638], [7.292, 4.956, 13.991], [8.227, 5.018, 20.563], [3.749, 6.714, 17.391], [5.544, 5.77, 13.97], [3.407, 10.47, 13.259], [4.73, 7.546, 20.755], [9.975, 1.179, 21.046], [0.625, 5.245, 16.542], [4.19, 4.172, 14.594], [2.935, 8.102, 18.574], [6.64, 5.944, 18.872], [8.227, 10.269, 20.563], [5.962, 1.717, 17.125], [6.477, 5.056, 22.52], [9.887, 0.933, 18.828], [9.963, 1.38, 10.763], [6.646, 2.616, 18.75], [1.226, 10.271, 20.559], [8.171, 3.796, 15.3], [9.981, 7.867, 22.569], [5.693, 9.302, 15.692], [4.731, 9.015, 22.144], [1.225, 2.294, 20.752], [0.93, 4.691, 18.403], [2.796, 5.437, 18.532], [4.562, 0.371, 16.605], [10.115, 6.228, 18.879], [6.479, 6.429, 21.047], [4.728, 2.296, 20.754], [9.977, 6.43, 21.045], [6.478, 10.305, 22.522], [2.979, 10.308, 22.512], [7.141, 10.375, 14.772], [2.976, 2.618, 22.567], [1.236, 2.692, 17.555], [2.807, 1.543, 16.907], [0.962, 9.334, 14.356], [9.978, 2.617, 22.57], [0.52, 6.204, 14.132], [5.209, 5.505, 16.369], [2.143, 7.83, 11.029], [0.273, 7.76, 16.344], [5.36, 8.044, 17.322], [9.852, 7.488, 17.987], [7.147, 3.53, 12.301], [4.191, 2.933, 17.083], [1.525, 10.351, 10.935], [5.145, 7.057, 12.554], [0.441, 10.325, 13.336], [7.034, 0.02, 17.511], [4.884, 3.954, 16.042], [9.047, 1.14, 11.944], [2.639, 6.814, 15.765], [10.401, 2.225, 18.188]]}, "structure_after_r2SCAN": {"cell_angstrom": [10.5, 10.5, 28.0], "elements": "Si Si Si O O O O O Si O O O O O O O O O Si O Si O O O Si O O O O O Si O Si O O Si Si O Si Si Si O O O Si O O O Si O O Si O Si Si O O O O O O O O Si O O O Si Si O Si Si Hf O O Hf Hf O Hf O O O O O O Hf O Hf O Hf Hf O O Hf Hf O O O O Hf O O Hf O O O O Hf Hf Hf O Hf O O O O O Hf O O O O O Hf O Hf Hf O Hf O O O Hf O Hf O O O O O Hf O O O O Li O O Be Li O Be O Be O Be Be O Be", "tags": "101000110010010110110100101010110101100011110110011011010001100101011000122122212221121222221212122211121121112211112121112121221111222221211121111111111111111", "positions_angstrom": [[5.251, 8.192, 11.614], [5.356, 6.507, 6.046], [5.477, 1.708, 9.354], [4.18, 5.397, 5.885], [1.628, 4.806, 5.813], [1.114, 8.47, 7.98], [4.802, 2.794, 10.283], [3.324, 3.09, 12.38], [8.049, 5.33, 6.258], [6.78, 2.412, 8.71], [9.818, 3.354, 13.873], [6.089, 2.103, 6.194], [2.906, 4.525, 8.109], [1.79, 3.551, 14.305], [0.042, 10.028, 6.181], [8.754, 1.611, 15.811], [5.625, 4.316, 12.256], [6.75, 5.894, 5.452], [2.873, 5.581, 9.311], [6.447, 9.235, 12.05], [1.043, 8.726, 6.388], [5.437, 7.873, 10.018], [2.514, 9.02, 5.828], [9.442, 9.755, 8.514], [0.692, 1.734, 9.668], [4.476, 9.098, 7.732], [1.723, 0.263, 12.366], [7.927, 3.803, 6.766], [5.044, 0.799, 12.72], [8.487, 1.21, 6.963], [0.405, 4.658, 10.442], [2.031, 0.92, 9.928], [0.017, 8.71, 9.138], [8.546, 4.776, 16.721], [3.513, 2.834, 6.172], [0.568, 4.311, 13.593], [8.883, 0.212, 14.993], [0.571, 7.324, 5.727], [4.574, 1.642, 6.545], [4.758, 7.742, 8.566], [3.251, 2.964, 13.996], [0.95, 3.336, 9.759], [5.915, 0.441, 10.231], [7.609, 1.283, 12.11], [0.358, 5.767, 6.166], [0.535, 4.601, 12.027], [0.835, 9.066, 10.489], [5.62, 6.753, 7.628], [9.351, 6.058, 8.692], [1.433, 5.881, 10.025], [9.378, 4.966, 9.914], [4.083, 9.208, 6.151], [3.762, 5.113, 10.576], [1.461, 6.197, 15.629], [9.804, 0.37, 7.385], [9.588, 7.436, 9.464], [4.896, 7.964, 5.426], [0.142, 5.61, 7.787], [4.504, 1.344, 8.15], [9.644, 0.312, 13.506], [3.754, 8.865, 11.787], [0.369, 1.413, 8.09], [4.37, 0.25, 5.727], [4.375, 3.839, 11.387], [9.456, 5.36, 5.431], [1.858, 9.993, 16.73], [3.315, 7.041, 8.732], [0.864, 9.159, 15.742], [6.307, 0.352, 11.812], [8.207, 6.273, 7.578], [3.06, 4.377, 6.486], [7.349, 2.369, 7.174], [7.178, 6.372, 17.035], [10.428, 4.366, 22.598], [6.931, 7.173, 22.653], [9.051, 9.418, 18.546], [1.681, 8.324, 22.222], [10.43, 9.616, 22.599], [8.678, 3.073, 22.226], [6.748, 7.124, 15.081], [1.68, 6.854, 20.831], [1.678, 4.33, 20.64], [3.428, 4.366, 22.593], [3.251, 0.332, 18.887], [4.286, 8.994, 14.576], [3.43, 0.49, 21.123], [9.84, 9.754, 15.97], [8.682, 8.323, 22.226], [6.926, 1.923, 22.654], [6.929, 0.487, 21.128], [1.679, 3.074, 22.221], [8.677, 1.602, 20.84], [3.256, 1.47, 14.715], [3.43, 5.74, 21.123], [8.488, 3.981, 18.655], [5.188, 9.579, 20.641], [10.756, 8.21, 18.752], [3.43, 7.176, 22.649], [5.185, 4.33, 20.642], [5.18, 3.074, 22.224], [10.235, 2.98, 18.71], [6.545, 2.799, 15.428], [1.991, 9.223, 18.662], [8.68, 6.853, 20.837], [8.682, 7.567, 17.715], [7.526, 4.78, 13.847], [8.679, 4.327, 20.643], [4.03, 6.326, 17.363], [5.744, 5.553, 13.946], [3.465, 10.262, 13.3], [5.182, 6.854, 20.835], [10.427, 0.488, 21.126], [1.203, 5.084, 16.752], [4.372, 3.95, 14.639], [3.161, 7.804, 18.297], [7.136, 5.555, 18.904], [8.679, 9.578, 20.644], [6.615, 1.393, 16.901], [6.929, 4.364, 22.6], [10.54, 0.336, 18.872], [10.047, 1.346, 10.797], [7.274, 2.527, 18.364], [1.678, 9.579, 20.639], [8.354, 3.582, 15.151], [10.433, 7.175, 22.649], [5.858, 8.906, 15.635], [5.183, 8.324, 22.224], [1.677, 1.603, 20.832], [1.45, 4.221, 18.486], [3.247, 5.167, 18.778], [5.097, 0.024, 16.695], [10.323, 5.576, 18.967], [6.931, 5.737, 21.127], [5.18, 1.604, 20.834], [10.429, 5.739, 21.125], [6.93, 9.614, 22.602], [3.431, 9.616, 22.592], [7.365, 10.155, 15.037], [3.428, 1.926, 22.647], [1.828, 2.325, 17.709], [3.386, 1.141, 17.016], [1.361, 9.388, 14.255], [10.43, 1.925, 22.651], [0.641, 5.797, 14.286], [5.569, 5.144, 16.398], [2.216, 7.842, 10.895], [0.782, 7.6, 16.136], [5.623, 7.669, 17.313], [10.026, 6.946, 18.307], [7.267, 3.46, 12.218], [4.728, 2.556, 17.073], [1.564, 10.388, 10.883], [5.338, 6.926, 12.596], [0.631, 10.334, 13.297], [7.516, -0.162, 17.914], [5.235, 3.606, 15.979], [9.133, 1.053, 11.969], [3.07, 6.416, 15.605], [11.009, 1.728, 18.341]]}, "run_times": ["melt and quench of 2 cells with the learned potential PET-MAD, 64 runs (159 atoms): 2,230 to 5,603 s each on 4 vCPUs (AMD EPYC, Intel Xeon).", "r²SCAN relaxation, 128 runs (159 atoms): 107 to 1,411 s each on 16 vCPUs (AMD EPYC, Intel Xeon).", "HSE06 single point, 4 runs (159 atoms): 487 to 757 s each on 16 vCPUs (AMD EPYC, Intel Xeon)."]}